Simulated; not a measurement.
{"step": "HI* → H* + I*", "covered_by": "F*, 14 in the cell, or 13.6 a nm²", "face": "Ir(111)", "about": "Part of a network of reactions for the thermal atomic layer deposition of Ir on itself. The slab was cut from the crystal at rev-vdW-DF2's lattice (a = 3.859 Å), and is 11.1 Å thick, with its lowest 67% of atoms held. In rev-vdW-DF2's tests of this slab with Cl, CO and an adatom, a finer k-mesh than the energies' moved an energy of adsorption by up to 0.02 eV (1.0%), a wider cell (where the site was the same) by 0.05 eV (2.3%), and more held layers by 0.06 eV (2.9%), where the percentages are of those energies' mean size.", "method": "Plane-wave PAW DFT in our DFT code. rev-vdW-DF2 made the structures and vibrations, from starts that learned potentials proposed, and r²SCAN+rVV10, optB88-vdW and RPBE are single points on those structures. optB88-vdW is close kin to rev-vdW-DF2, so their agreement shows little. RPBE has no dispersion, so it binds large fragments too weakly, to the slab and to each other. A star marks what is adsorbed. Energies are electronic, with no zero-point energy unless they say so. PET-MAD ran with D3 dispersion. The slab is Ir96, with its lowest 64 atoms held, in a cell of 1.03 nm² by 27.5 Å, with a dipole correction. Its k-mesh is 2×2 shifted for structures and 3×3 shifted for energies, which are extrapolated from a Gaussian smearing of 0.2 eV. Each energy had a search for lower electronic states. rev-vdW-DF2's also tested for a magnet, and the other methods have spin only where it found one. In a bond or a structure the slab's atoms are marked (s) and the layer's (l), and z is from the slab's highest atom under the layer alone. Atoms count as bonded within 1.22 times the sum of their covalent radii plus 0.1 Å, and hollows of different stacking aren't told apart. Wavenumbers are with the slab held still, so by the reduced mass the stretch of a bond to one of its atoms is too low, by up to about half where that atom is much the lighter. The layer is held still too, so the stretch of a heavy atom's bond to one of its light atoms can be several times too low. The layer's copies are spectators, and whatever the equation names is added to them. Every structure has that same count, which stay whole on the slab but are arranged anew, and its energy is taken against the layer alone, as its own search arranged it, which needn't be the lowest way. What is added can squeeze the spectators into the rest of a small cell, which can cost more than on a wide face at this coverage. Only a metal atom that is added, bare or in a complex, may bond to spectators, and not if one of its ligands is their like. Any other bond to one counts as another species, and so as another step. Whether such a layer would form, or last at a process's temperature, isn't tested here. Each reactant and product is at its lowest found, in a cell of its own with the whole layer.", "the_layer_alone_in_rev-vdW-DF2": {"copies_by_their_bonds": {"F to 1 Ir": 14}}, "search": "The learned potential PET-MAD began 18 scans and 40 guesses with the bonds half made, tried tops in 64 further arrangements of the spectators, and refined the lowest. DFT tried 1 of its lowest paths, and a lower one may exist. Moves between sites, of the spectators too, are taken to be faster than the step.", "known_errors": ["Against 15 barriers of small molecules on Ru, Rh, Ir and NiAl, derived from measurements (three are those of functionals that match molecular beams, one of them RPBE), the mean absolute error was 0.41 eV (46% of the mean size) in rev-vdW-DF2, 0.50 (55%) in r²SCAN+rVV10, 0.35 (39%) in optB88-vdW and 0.16 (18%) in RPBE. On average rev-vdW-DF2 put the 7 from the gas 0.56 eV (77%) too low, the 5 splittings on the surface 0.29 eV (31%) too low and the 3 recombinations 0.28 eV (22%) too high. In rev-vdW-DF2, 29 differences between them of over 0.2 eV (0.87 on average) were 58% off, and 86% had the right sign. So rev-vdW-DF2 missed our pass mark (0.2 eV and 25%, with differences under 50% off and 85% right in sign). RPBE met it. Trends between faces are barely tested. No measured case had a halogen, a precursor or a large ligand, or was on Mo or a silicide.", "That check is of clean faces. Among spectators only two values were checked, water's binding among O on Ru and CO's barrier to burning among O on Rh (with 0.44 of a layer, against the measured 0.5), and the mean absolute error was 0.18 eV (20% of the mean size) in rev-vdW-DF2, 0.33 (37%) in r²SCAN+rVV10, 0.18 (21%) in optB88-vdW and 0.27 (30%) in RPBE. These are too few for a pass.", "A lower arrangement may exist. A fragment that is no step's reactant has seldom had such a start.", "Of 161 random states and tops on covered faces, a search twice as long from another seed found one lower by over 0.1 eV for 29 (18%), by 1.12 eV at most, and only a higher one for 25. It found one for 1 of the 2 that had none.", "In 14 random cases with no spin in the narrower cells, VASP's r²SCAN+rVV10 gave the saddles' heights over their two ends within 0.008 eV of this program's on average (1.0% of their mean size), and 0.04 eV at worst."], "outcome": "The top is a saddle that was converged on DFT's forces, with a negative curvature along its mode. DFT relaxations from its two sides gave the structures before and after it. Those could stop at 0.05 eV/Å, so either may be a shelf and no true minimum.", "top_above_the_reactants_eV": {"covered": {"rev-vdW-DF2": 0.25, "r²SCAN+rVV10": 0.31, "optB88-vdW": 0.29, "RPBE": 0.35, "range": "0.10 eV, 33% of their mean size (0.06 eV without RPBE)"}}, "top_above_the_free_molecule_eV": {"covered": {"rev-vdW-DF2": -1.35, "r²SCAN+rVV10": -1.52, "optB88-vdW": -1.35, "RPBE": -0.21, "range": "1.31 eV, 118% of their mean size (0.17 eV without RPBE)", "signs": "agree"}}, "top_above_the_products_eV": {"covered": {"rev-vdW-DF2": 0.8, "r²SCAN+rVV10": 0.87, "optB88-vdW": 0.75, "RPBE": 0.72, "range": "0.15 eV, 19% of their mean size (0.12 eV without RPBE)"}}, "reaction_energy_eV": {"covered": {"rev-vdW-DF2": -0.55, "r²SCAN+rVV10": -0.56, "optB88-vdW": -0.47, "RPBE": -0.38, "range": "0.18 eV, 37% of their mean size (0.09 eV without RPBE)", "signs": "agree"}}, "rates": {"about": "By transition-state theory, at kT/h over the highest in free energy of the top and the two sides, with no tunnelling, diffusion or count of equivalent paths. Where two fragments meet, a constant is per site, and is to be multiplied by both coverages. The adsorbate's atoms vibrate harmonically on a rigid slab, with imaginary modes and those under 50 cm⁻¹ raised to that, which understates the entropy of what is loosely bound. They leave out the layer's own vibrations and the entropy of its arrangements.", "°C": [200, 300, 400], "forward": {"rev-vdW-DF2_zero_point_change_to_the_top_eV": -0.07, "rev-vdW-DF2_prefactor_over_the_top_at_300_°C_per_s": "4.0e+12", "log10_rate_constant_per_s": {"rev-vdW-DF2": [10.7, 11.0, 11.3], "r²SCAN+rVV10": [10.0, 10.5, 10.8], "optB88-vdW": [10.2, 10.7, 11.0], "RPBE": [9.6, 10.2, 10.5], "range": [1.1, 0.8, 0.8], "range_without_RPBE": [0.7, 0.5, 0.5]}}, "backward": {"rev-vdW-DF2_zero_point_change_to_the_top_eV": -0.09, "rev-vdW-DF2_prefactor_over_the_top_at_300_°C_per_s": "8.6e+12", "log10_rate_constant_per_s": {"rev-vdW-DF2": [5.3, 6.6, 7.6], "r²SCAN+rVV10": [4.6, 6.1, 7.1], "optB88-vdW": [5.8, 7.1, 8.0], "RPBE": [6.1, 7.3, 8.2], "range": [1.5, 1.2, 1.1], "range_without_RPBE": [1.2, 1.0, 0.9]}}, "from_the_gas": {"about": "Of an ideal gas that is trapped at every collision, and then either leaves or takes this step, on 15 sites a nm². It assumes a free way to where the path begins, which may be a ready hole in the layer, so the real chance may be orders of magnitude lower.", "collisions_per_site_and_s_at_10_Pa": [7100.0, 6500.0, 6000.0], "log10_chance_per_collision_if_the_way_in_is_free": {"rev-vdW-DF2": [0.0, 0.0, 0.0], "r²SCAN+rVV10": [0.0, 0.0, 0.0], "optB88-vdW": [0.0, 0.0, 0.0], "RPBE": [-0.7, -1.0, -1.2], "range": [0.7, 1.0, 1.2], "range_without_RPBE": [0.0, 0.0, 0.0]}}}, "in_rev-vdW-DF2": {"apart": {"HI*": "I to 1 Ir", "H*": "H to 1 Ir", "I*": "I to 2 Ir"}, "along_the_path": {"before": {"eV_against_the_top_on_the_structures_mesh": -0.25, "parting_I1–H2_Å": 1.65, "bonded": "I to 1 Ir"}, "top": {"eV_against_the_top_on_the_structures_mesh": 0.0, "parting_I1–H2_Å": 1.77, "bonded": "I to 1 Ir"}, "after": {"eV_against_the_top_on_the_structures_mesh": -0.53, "parting_I1–H2_Å": 2.97, "bonded": "I to 1 Ir; H to 1 Ir"}}, "at_the_top": {"bonds_to_the_slab_Å": {"I1–Ir(s)": [2.62]}, "own_bonds_Å": {"I1–H2": 1.77}, "bader_charge_e": 0.66, "bader_charges_e": {"I1": 0.65, "H2": 0.01}, "work_function_eV": {"the_layer_alone": 8.56, "with_it": 7.51}, "wavenumbers_cm-1": "671i 76 97 132 544 1222", "to_the_nearest_spectators_Å": ["I1–F(l) 2.76", "I1–F(l) 2.76", "I1–F(l) 3.03"], "structure_Å": "I1 0.00 0.00 2.61; H2 1.66 0.02 1.99; Ir(s) -0.38 -0.01 0.02; F(l) 1.00 -2.47 1.90; F(l) 1.00 2.47 1.90; F(l) -1.76 2.37 1.90"}}, "doubts": ["The barrier to getting through the layer from the gas has no estimate here, and may be what limits this step.", "Some of these results are doubtful; see the notes after them."], "notes_on_the_results": {"doubts": ["In rev-vdW-DF2 1 of 2 starts of HI* didn't stay as they were. The lowest of those became H* + I*, 0.56 eV below the given state, which may be short-lived."]}, "run_times": ["a search for a fragment's layers with the learned potential PET-MAD (118 atoms): 2,085 s on 16 vCPUs (AMD EPYC).", "anneals by molecular dynamics, and relaxations with a learned potential, and not DFT (110 atoms): 94 s on one shared H100.", "relaxations with a learned potential, and not DFT (110 atoms): 1 s on one shared H100.", "rev-vdW-DF2 relaxation of a slab in our DFT code, 4 runs (110 atoms): 66 to 93 s each on 16 vCPUs (AMD EPYC).", "rev-vdW-DF2 single point on a slab in our DFT code, with a search for lower electronic states, 3 runs (110 to 112 atoms): 64 to 564 s each on 16 vCPUs (AMD EPYC).", "a search for a fragment's poses with the learned potential PET-MAD (98 atoms): 182 s on 16 vCPUs (AMD EPYC).", "a search for a fragment's poses among spectators with the learned potential PET-MAD (112 atoms): 773 s on 16 vCPUs (Intel Xeon).", "a search for a step's saddles with the learned potential PET-MAD (112 atoms): 1,472 s on 16 vCPUs (AMD EPYC).", "rev-vdW-DF2 search for a saddle and its ends in our DFT code, with the learned potential PET-MAD choosing the steps (112 atoms): 1,036 s on 16 vCPUs (Intel Xeon).", "r²SCAN+rVV10 single point on a slab in our DFT code, with a search for lower electronic states, 2 runs (110 to 112 atoms): 309 to 1,121 s each on 16 vCPUs (AMD EPYC, Intel Xeon).", "optB88-vdW single point on a slab in our DFT code, with a search for lower electronic states, 2 runs (110 to 112 atoms): 61 to 192 s each on 16 vCPUs (AMD EPYC, Intel Xeon).", "RPBE single point on a slab in our DFT code, with a search for lower electronic states, 2 runs (110 to 112 atoms): 54 to 93 s each on 16 vCPUs (AMD EPYC).", "rev-vdW-DF2 force constants of an adsorbate by finite differences in our DFT code (112 atoms): 598 s on 16 vCPUs (Intel Xeon)."]}